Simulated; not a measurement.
{"formula": "Ta2MoTe2S4", "space_group": "P3m1", "property": "magnetic ground state among collinear orders", "method": {"name": "r²SCAN+rVV10", "program": "dft", "known_error": "On metals with no moment on V to Ni or in an f shell in our tests, it told rightly whether a magnet has a net moment or is an antiferromagnet in 4 of 7, gave moments to 7 of 18 that have no magnetic order, and made weak magnets' moments several times too large. Its competing phases and elements may have used any of our builds. Put on one zero, their energies agreed within 0.13 meV per atom in nine of ten, but about one magnetic run in fifty ended in another state."}, "notes": ["The moments are spins alone, and a site's is that within a sphere whose radius is about 0.4 of its atom's shortest bond.", "A label such as Ta1 counts that element's sites, in the structure's order.", "The values with spin–orbit coupling rest on a further run, with no atom moved and the spins started along c. All the others leave it out.", "The magnetic orders were compared without spin–orbit coupling, which is strong on Ta, and can change which is lowest."], "caution": "Some of these results are doubtful; see the notes after them.", "values": {"magnetic_order": "ferromagnetic", "kind_of_order_is_decided_in_this_method": false, "net_moment_μB_per_formula_unit": 1.29, "magnetisation_T": 0.076, "site_moments_μB": {"Ta1": 0.31, "Ta2": 0.29}, "spin_polarisation_at_fermi_level_percent": -41, "with_spin_orbit": {"sizes_of_spin_moments_μB": {"Ta": 0.27}, "net_spin_moment_μB_per_formula_unit": 1.17}, "without_it_on_the_same_k_points": {"sizes_of_spin_moments_μB": {"Ta": 0.31}, "net_spin_moment_μB_per_formula_unit": 1.35}, "list_of_orders": [{"order": "spins opposed in none of the Ta1–Ta2 pairs at 6.42 Å and all at 14.05 Å", "energy_meV_per_magnetic_atom": -1.5}, {"order": "parallel spins", "energy_meV_per_magnetic_atom": 0}, {"order": "spins opposed in all of the Ta1–Ta2 pairs at 6.42 Å and all at 14.05 Å", "energy_meV_per_magnetic_atom": 1.3}, {"order": "spins opposed in all of the Ta1–Ta2 pairs at 6.42 Å and none at 14.05 Å", "energy_meV_per_magnetic_atom": 1.5}]}, "structure": {"cell": {"a": 3.381, "c": 20.026}, "sites": [["Ta", "1a", 0, 0, 0], ["Ta", "1b", "1/3", "2/3", 0.3053], ["Mo", "1a", 0, 0, 0.6379], ["Te", "1b", "1/3", "2/3", 0.5447], ["Te", "1b", "1/3", "2/3", 0.7309], ["S", "1a", 0, 0, 0.2288], ["S", "1a", 0, 0, 0.3824], ["S", "1b", "1/3", "2/3", 0.0766], ["S", "1b", "1/3", "2/3", 0.9229]], "relaxed_in": "r²SCAN+rVV10", "starting_structure": "a calculated one from the Alexandria database"}, "ground_state": {"method": "r²SCAN+rVV10", "program": "dft", "energy_above_hull_meV_per_atom": 51}, "notes_on_the_results": {"notes": ["By their coarse meshes of k-points, the list's energies can be several meV off.", "The polarisation is averaged over about 0.1 eV, and is negative since it favours the minority spin.", "The magnetic order is undecided, since the lowest states are too close to rank with confidence. One of them has opposed spins and no net moment, and the values are for another. DFT often gives a metal weak moments that the real one lacks, so this one's may not be real.", "This is the lowest state found from 16 collinear starts. The list's distances and energies, per Ta, are from rougher runs with fewer k-points, on the structure relaxed from parallel spins. With the two compared states relaxed and with the full k-points, the best other state lies within 0.1 meV per Ta of it. The list leaves out the state without moments, which lies at +14.0."]}}